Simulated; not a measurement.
{"title": "On fluorinated monoclinic HfO₂(-111), with 18.3 F per nm², HI hands one I to one Hf atom, and leaves with one of the surface's halogen atoms", "sort": "barrier of a ligand exchange", "process": "A model of a step in thermal atomic layer etching. Materials and reagents are varied systematically, so this pair needn't be a known or workable etch.", "equation": "F* + HI → I* + HF", "notation": "A star marks what is bound to the surface. Each gas is the one written molecule, though some would condense or form dimers, as those of Al and Ga do strongly.", "surface": "fluorinated monoclinic HfO₂(-111), with 18.3 F per nm². The reacting atom is one of the top Hf atoms, chosen for its bonds to F. It starts with 5 F and 3 O as neighbours, of which 1 F is terminal. Only paths that hand the ligand to that atom were searched.", "series": [{"series": "On fluorides and fluorinated surfaces, HI hands one I to a metal atom, and leaves with one of the surface's halogen atoms", "what_changes": "the surface", "here": "fluorinated monoclinic HfO₂(-111), with 18.3 F per nm²"}, {"series": "On surfaces of HfO₂ that end in a halide, HI hands one I to a metal atom, and leaves with one of the surface's halogen atoms", "what_changes": "the face or the site", "here": "fluorinated monoclinic HfO₂(-111), with 18.3 F per nm²"}, {"series": "On fluorinated monoclinic HfO₂(-111), with 18.3 F per nm², a reagent hands one I to one Hf atom, and leaves with one of the surface's halogen atoms", "what_changes": "the reagent", "here": "HI"}, {"series": "On fluorinated monoclinic HfO₂(-111), with 18.3 F per nm², HL hands one L to one Hf atom, and leaves with one of the surface's halogen atoms", "what_changes": "the ligand L", "here": "I"}], "method": {"slab": "The slab was cut from the bulk crystal, with 3 trilayers, of which the lowest is held. Some of the top layer's O were each exchanged for two F, at places that were sought with the learned potential PET-MAD and ranked in r²SCAN+rVV10. That layer is an oxyfluoride, with about a quarter of the F below the surface. Its back has the same ending, which is held too. For this record DFT relaxed all but the 48 held atoms of the slab's 132 (Hf₃₆O₄₈F₄₈), in a periodic cell of 11.87 by 12.09 Å at 114° (1.31 nm²) that is 25 Å high.", "dft": "Plane-wave PAW DFT, with a cutoff of 570 eV (around which the plane waves fade out), the Γ point alone, Gaussian smearing of 0.02 eV and a dipole correction. Each gas is one molecule in a box, at the same cutoff. Structures were converged on r²SCAN+rVV10's own forces, to 0.03 eV/Å unless a doubt says otherwise, by our optimiser, in which a learned potential only chooses the next point. Each energy is then a single point with a search for lower electronic states, magnetic ones included. The values in HSE06-D3(BJ), rev-vdW-DF2, RPBE and ωB97M-V are such single points on r²SCAN+rVV10's structures, and not those methods' own minima or saddles. RPBE has no dispersion term, so can put a state that dispersion binds, as it does a large adsorbed molecule, far too high.", "search": "Paths were searched with the potential PET-MAD (PET-MAD-S 1.6, learned from r²SCAN without spin), with D3(BJ) added. From 15 choices of reacting atoms it relaxed 200 poses with the bonds half made, tried to climb from 32 of them to saddles, and drove the bonds from 20 other starts, and found 28 paths, repeats included. The choices were of these sorts: H goes to a terminal F of the same Hf atom; H goes to a terminal F that isn't bonded to that Hf atom; H goes to a bridging F of the same Hf atom; H goes to a bridging F that isn't bonded to that Hf atom. 3 of the lowest paths were then tried in DFT. The record gives one that runs downhill from the gas if there is one, and otherwise the lowest, preferring those without side reactions. Each saddle has a negative curvature in DFT, and was followed down on both sides. A lower path, or another reaction altogether, may exist. Any barrier between the gas and the path's start wasn't searched for in DFT. Where a path's products lie above its saddle, it was ranked mostly by their energy in the potential. The potential also searched for deeper bound states, from about 30 starts in which the ligand had already passed. In r²SCAN+rVV10, none had a rise to the products over 0.1 eV above the path's largest.", "zero_point_terms": "They are harmonic, from the vibrations of 4 atoms at and around the reacting bonds, with all the others held.", "warnings": "The optimiser's points go through the program's interface for dynamics, which can warn of a trajectory's energy whenever the search jumps to an unrelated structure. A real change of electronic state at a given structure shows against its single point, and is then listed as a doubt."}, "known_errors": ["This sort missed our check against the temperatures at which chlorosilanes begin to exchange Cl for F on fluoride powders, which tests only an order. Over 14 cases, the path's highest point over the free reagent in r²SCAN+rVV10 put 16 of 22 like pairs (73%) in the measured order, where the mark was 75% and chance gives 50%. No other reagent or sort of surface was tested. Si(CH₃)₄, which doesn't react, lay above SiCl₄ on 5 of the 5 fluorides that have both values, where the mark was 5 of 6. No single step's measured barrier was found.", "A search with twice the effort and another seed led DFT to a highest saddle or a product over 0.1 eV lower in 8 of 28 repeated cases (by up to 1.19 eV), and to another sort of outcome in 3. On bare oxides alone, it found a lower one in 4 of 7. A finer k-mesh changed 14 cases' energies by 0.003 eV on average (0.4% of their mean size), and by at most 0.01.", "Molecules and crystals passed our check of the changes between like cases, against measured or tabulated enthalpies, which include the vibrations that these energies lack. r²SCAN+rVV10's mean errors, with their shares of the enthalpies' mean size, were 0.17 eV (5%) for 19 sublimations of halides, 0.10 eV (9%) for 13 gaseous dimers and adducts, 0.31 eV (33%) for 9 gas reactions that each exchange two to four F for Cl (half of it from InF₃ alone) and 0.33 eV (35%) for 4 reactions that form gaseous acetylacetonates. In the first two groups its values mostly lie above the enthalpies. On r²SCAN+rVV10's structures the four shares were 4, 8, 50 and 52% in HSE06-D3(BJ); 11, 10, 39 and 46% in rev-vdW-DF2; 43, 42, 41 and 53% in RPBE; 4, 5, 35 and 24% in ωB97M-V.", "Energies are electronic ones, extrapolated to no smearing, with no zero-point, thermal or entropy terms and no spin–orbit coupling. They hold for this slab and coverage, and the slab's size wasn't varied for this case."], "doubts": ["Some of these results are doubtful; see the notes after them."], "reacting_bonds": {"site_and_mechanism": "H goes to a terminal F of the same Hf atom", "bonds_to_form": ["I134–Hf112", "H133–F131"], "bonds_to_break": ["H133–I134"], "bonds_free_to_break_or_stay": ["F131–Hf112"]}, "outcome": "One saddle was found on the path. The step's largest rise is from the adsorbed complex to the products apart.", "values": [{"quantity": "barrier", "definition": "The energy of the saddle less that of the adsorbed complex. The path itself starts 0.03 eV above the latter, and no barrier between those two was calculated.", "eV": {"r²SCAN+rVV10": 0.96, "HSE06-D3(BJ)": 0.89, "rev-vdW-DF2": 1.06, "RPBE": 1.35, "ωB97M-V": 0.95}, "agreement": "The slab's 4 methods with dispersion span 0.17 eV, or 18% of r²SCAN+rVV10's value.", "zero_point_term_to_add_eV": {"r²SCAN+rVV10": 0.08}}, {"quantity": "saddle's energy from the gas", "definition": "The energy of the saddle less that of the reactants apart. It's negative where the saddle lies below the gas's level.", "eV": {"r²SCAN+rVV10": 0.58, "HSE06-D3(BJ)": 0.43, "rev-vdW-DF2": 0.79, "RPBE": 1.63, "ωB97M-V": 0.54}, "agreement": "The slab's 4 methods with dispersion agree on the sign, and span 0.36 eV, or 62% of r²SCAN+rVV10's value. RPBE, without dispersion, has the same sign as r²SCAN+rVV10.", "zero_point_term_to_add_eV": {"r²SCAN+rVV10": 0.12}}, {"quantity": "reverse barrier", "definition": "The energy of the saddle less that of the path's end.", "eV": {"HSE06-D3(BJ)": 0.36, "rev-vdW-DF2": 0.36, "RPBE": 0.24, "ωB97M-V": 0.34}, "zero_point_term_to_add_eV": {"r²SCAN+rVV10": -0.02}}, {"quantity": "largest rise", "definition": "Each method's own largest rise from one state to a later one, between the reactants and the products, among the states that it calculated. In r²SCAN+rVV10 it's from the adsorbed complex to the products apart.", "eV": {"r²SCAN+rVV10": 1.03, "HSE06-D3(BJ)": 0.89, "rev-vdW-DF2": 1.06, "RPBE": 1.63, "ωB97M-V": 1.0}, "agreement": "The slab's 4 methods with dispersion span 0.17 eV, or 17% of r²SCAN+rVV10's value.", "zero_point_term_to_add_eV": {"r²SCAN+rVV10": 0.02}}, {"quantity": "adsorption energy", "definition": "The energy of the adsorbed complex less that of the reactants apart. It's negative where the gas binds, before it reacts. Only places near the reacting sites were searched.", "eV": {"r²SCAN+rVV10": -0.38, "HSE06-D3(BJ)": -0.46, "rev-vdW-DF2": -0.27, "RPBE": 0.28, "ωB97M-V": -0.41}, "agreement": "The slab's 4 methods with dispersion agree on the sign, and span 0.19 eV, or 50% of r²SCAN+rVV10's value. RPBE, without dispersion, has the opposite sign to r²SCAN+rVV10.", "zero_point_term_to_add_eV": {"r²SCAN+rVV10": 0.04}}, {"quantity": "reaction energy", "definition": "The energy of the products apart less that of the reactants apart. It's negative where the step releases energy. The surface after was relaxed from this path's end, and may not be in its lowest form.", "eV": {"r²SCAN+rVV10": 0.66, "HSE06-D3(BJ)": 0.38, "rev-vdW-DF2": 0.65, "RPBE": 0.86, "ωB97M-V": 0.6}, "agreement": "The slab's 4 methods with dispersion agree on the sign, and span 0.28 eV, or 42% of r²SCAN+rVV10's value. RPBE, without dispersion, has the same sign as r²SCAN+rVV10.", "zero_point_term_to_add_eV": {"r²SCAN+rVV10": 0.06}}, {"quantity": "reaction energy before anything leaves", "definition": "The energy of the path's end less that of the reactants apart.", "eV": {"r²SCAN+rVV10": 0.22, "HSE06-D3(BJ)": 0.07, "rev-vdW-DF2": 0.42, "RPBE": 1.4, "ωB97M-V": 0.21}, "agreement": "The slab's 4 methods with dispersion agree on the sign, and span 0.35 eV, or 159% of r²SCAN+rVV10's value. RPBE, without dispersion, has the same sign as r²SCAN+rVV10.", "zero_point_term_to_add_eV": {"r²SCAN+rVV10": 0.14}}, {"quantity": "desorption energy of what leaves", "definition": "The energy of the products apart less that of the path's end. It includes the surface's relaxation afterwards, and no barrier to it was searched for.", "eV": {"r²SCAN+rVV10": 0.44, "HSE06-D3(BJ)": 0.31, "rev-vdW-DF2": 0.22, "RPBE": -0.54, "ωB97M-V": 0.39}, "agreement": "The slab's 4 methods with dispersion agree on the sign, and span 0.22 eV, or 50% of r²SCAN+rVV10's value. RPBE, without dispersion, has the opposite sign to r²SCAN+rVV10.", "zero_point_term_to_add_eV": {"r²SCAN+rVV10": -0.08}}], "rate_constants": {"about": "log₁₀ of rates in s⁻¹ over one saddle at one site, by harmonic transition-state theory. Each takes its method's energies, and r²SCAN+rVV10's quantum vibrations of the atoms that the zero-point terms cover, with those under 50 cm⁻¹ raised to that. The spread is that of the methods with dispersion. It isn't the whole error, since tunnelling, other paths, anharmonic motion and the other atoms' entropy are left out. None is given where a barrier is too low for the theory, or from a molecule that the method binds by under 3kT. They haven't been checked against measurements, and aren't rates of growth or etching.", "tables": [{"of": "From the gas over the saddle. It's for a free site and an ideal gas at 1 Torr, and holds while adsorbed molecules mostly desorb again. None is given where they would mostly fill the site.", "rates": [{"celsius": 150, "log10_per_second": {"r²SCAN+rVV10": -6.2, "HSE06-D3(BJ)": -4.4, "rev-vdW-DF2": -8.6, "RPBE": -18.7, "ωB97M-V": -5.7}, "spread_in_decades": 4.2}, {"celsius": 250, "log10_per_second": {"r²SCAN+rVV10": -4.5, "HSE06-D3(BJ)": -3.1, "rev-vdW-DF2": -6.5, "RPBE": -14.6, "ωB97M-V": -4.1}, "spread_in_decades": 3.4}, {"celsius": 350, "log10_per_second": {"r²SCAN+rVV10": -3.4, "HSE06-D3(BJ)": -2.2, "rev-vdW-DF2": -5.0, "RPBE": -11.9, "ωB97M-V": -3.0}, "spread_in_decades": 2.8}]}, {"of": "From the adsorbed complex over the saddle. The molecule can desorb instead, so this doesn't rank gases by how readily they react.", "rates": [{"celsius": 150, "log10_per_second": {"r²SCAN+rVV10": -0.4, "HSE06-D3(BJ)": 0.5, "rev-vdW-DF2": -1.5, "RPBE": null, "ωB97M-V": -0.2}, "spread_in_decades": 2.0}, {"celsius": 250, "log10_per_second": {"r²SCAN+rVV10": 2.0, "HSE06-D3(BJ)": 2.7, "rev-vdW-DF2": 1.1, "RPBE": null, "ωB97M-V": 2.2}, "spread_in_decades": 1.6}, {"celsius": 350, "log10_per_second": {"r²SCAN+rVV10": 3.6, "HSE06-D3(BJ)": 4.2, "rev-vdW-DF2": 2.9, "RPBE": null, "ωB97M-V": 3.8}, "spread_in_decades": 1.3}]}, {"of": "Backwards from the path's end over the saddle. The molecule can desorb instead, so this doesn't rank gases by how readily they react.", "rates": [{"celsius": 150, "log10_per_second": {"r²SCAN+rVV10": 9.1, "HSE06-D3(BJ)": 9.1, "rev-vdW-DF2": 9.1, "RPBE": null, "ωB97M-V": 9.4}, "spread_in_decades": 0.3}, {"celsius": 250, "log10_per_second": {"r²SCAN+rVV10": 10.0, "HSE06-D3(BJ)": 10.0, "rev-vdW-DF2": 10.0, "RPBE": null, "ωB97M-V": 10.3}, "spread_in_decades": 0.3}, {"celsius": 350, "log10_per_second": {"r²SCAN+rVV10": 10.6, "HSE06-D3(BJ)": 10.7, "rev-vdW-DF2": null, "RPBE": null, "ωB97M-V": 10.9}}]}]}, "notes": ["The potential also found a route to the products apart with no saddle, whose top it puts at +0.5 eV, so the gas may be able to leave without crossing this one."], "states": {"about": "All of these are r²SCAN+rVV10's, unless a key names another method. An atom's number is its place in the cell, and a bonded neighbour is any atom within about 1.3 times the sum of the covalent radii, which at a saddle can be a mere contact. Energies count from the surface before the step, with any arriving gas far away. An imaginary wavenumber is from DFT's curvature along a direction that the optimiser's model gave, so its size is a lower limit. Stiff vibrations are the harmonic ones above 1300 cm⁻¹, of the atoms around the reacting bonds alone. A slab's gap and edges are those of the whole thin slab at its k-points, surface states and underside included, so they aren't the material's own. Where a molecule has no bound empty level, its LUMO is a state of its box. The dipole is the whole cell's, and is positive where its positive end is on top.", "in_order": [{"state": "the surface before the step", "is": "a minimum", "lengths_Å": {"F131–Hf112": 1.89}, "bonded_neighbours_Å": {"Hf112": "F131 1.89, F102 2.18, F119 2.21, F122 2.32, F116 2.42, O109 2.02, O89 2.15, O86 2.17", "F131": "Hf112 1.89"}, "bader_charges_e": {"Hf112": 2.82, "F131": -0.67}, "gap_eV": {"r²SCAN+rVV10": 5.26, "HSE06-D3(BJ)": 6.45}, "band_edges_from_the_vacuum_eV": {"r²SCAN+rVV10": {"highest_filled": -9.73, "lowest_empty": -4.48}, "HSE06-D3(BJ)": {"highest_filled": -10.62, "lowest_empty": -4.17}}, "dipole_e_Å": 0.02}, {"state": "the arriving gas", "is": "a molecule of HI", "lengths_Å": {"H133–I134": 1.61}, "stiff_vibrations_per_cm": [2320], "bonded_neighbours_Å": {"H133": "I134 1.61", "I134": "H133 1.61"}, "bader_charges_e": {"H133": -0.06, "I134": 0.06}, "homo_lumo_gap_eV": {"r²SCAN+rVV10": 5.61, "HSE06-D3(BJ)": 6.19}}, {"state": "the adsorbed complex", "is": "a minimum off the path, the lowest that was found with the gas whole, which may lie at another site", "energy_eV": -0.38, "lengths_Å": {"H133–I134": 1.62, "I134–Hf104": 3.62, "I134–F127": 2.95}, "stiff_vibrations_per_cm": [2299], "bonded_neighbours_Å": {"Hf104": "O109 1.96, O83 2.00, O91 2.25, F125 2.03, F117 2.05, F94 2.14, F101 2.36", "F127": "Hf107 1.90", "H133": "I134 1.62", "I134": "H133 1.62"}, "bader_charges_e": {"Hf104": 2.77, "F127": -0.69, "H133": -0.04, "I134": 0.13, "sum over the atoms from the gas": 0.09}, "gap_eV": {"r²SCAN+rVV10": 3.46, "HSE06-D3(BJ)": 4.24}, "dipole_e_Å": 0.23}, {"state": "the path's start", "is": "a minimum", "energy_eV": -0.35, "lengths_Å": {"I134–Hf112": 4.69, "H133–F131": 4.3, "H133–I134": 1.62, "F131–Hf112": 1.89}}, {"state": "the saddle", "is": "a saddle", "energy_eV": 0.58, "lengths_Å": {"I134–Hf112": 3.23, "H133–F131": 0.94, "H133–I134": 2.86, "F131–Hf112": 2.28}, "angles_deg": {"H133–I134–Hf112": 54, "F131–Hf112–I134": 69, "I134–H133–F131": 104, "Hf112–F131–H133": 111}, "imaginary_wavenumber_per_cm": 321, "stiff_vibrations_per_cm": [3770], "bonded_neighbours_Å": {"Hf112": "O109 2.02, O89 2.09, O86 2.12, F119 2.19, F122 2.22, F102 2.23, F131 2.28, F116 2.43, I134 3.23", "F131": "H133 0.94, Hf112 2.28", "H133": "F131 0.94", "I134": "Hf104 3.09, Hf112 3.23"}, "bader_charges_e": {"Hf112": 2.78, "F131": -0.74, "H133": 0.77, "I134": -0.53}, "gap_eV": {"r²SCAN+rVV10": 3.03, "HSE06-D3(BJ)": 3.83}, "dipole_e_Å": 0.28, "other_bonds_since_the_reactants": "Hf104–I134 formed, and Hf108–F126 parted"}, {"state": "the path's end", "is": "a minimum", "energy_eV": 0.22, "lengths_Å": {"I134–Hf112": 3.14, "H133–F131": 1.01, "H133–I134": 3.93, "F131–Hf112": 2.2}, "stiff_vibrations_per_cm": [2440], "bonded_neighbours_Å": {"Hf112": "O109 2.03, O89 2.13, O86 2.13, F119 2.20, F131 2.20, F122 2.23, F102 2.26, F116 2.46, I134 3.14", "F131": "H133 1.01, Hf112 2.20", "H133": "F131 1.01", "I134": "Hf104 3.01, Hf112 3.14"}, "bader_charges_e": {"Hf112": 2.77, "F131": -0.76, "H133": 0.76, "I134": -0.48}, "gap_eV": {"r²SCAN+rVV10": 2.97, "HSE06-D3(BJ)": 3.78}, "dipole_e_Å": 0.13, "other_bonds_since_the_reactants": "Hf104–I134 formed, and Hf108–F126 parted"}, {"state": "the surface after the step", "is": "a minimum", "lengths_Å": {"I134–Hf112": 2.76}, "bonded_neighbours_Å": {"Hf112": "O109 2.00, O89 2.15, O86 2.19, F102 2.18, F119 2.19, F116 2.37, F122 2.38, I134 2.76", "I134": "Hf112 2.76"}, "bader_charges_e": {"Hf112": 2.66, "I134": -0.47}, "gap_eV": {"r²SCAN+rVV10": 2.58, "HSE06-D3(BJ)": 3.33}, "band_edges_from_the_vacuum_eV": {"r²SCAN+rVV10": {"highest_filled": -7.12, "lowest_empty": -4.55}, "HSE06-D3(BJ)": {"highest_filled": -7.57, "lowest_empty": -4.24}}, "dipole_e_Å": -0.03}, {"state": "the leaving gas", "is": "a molecule of HF", "lengths_Å": {"H133–F131": 0.92}, "stiff_vibrations_per_cm": [4093], "bonded_neighbours_Å": {"F131": "H133 0.92", "H133": "F131 0.92"}, "bader_charges_e": {"F131": -0.72, "H133": 0.72}, "homo_lumo_gap_eV": {"r²SCAN+rVV10": 9.74, "HSE06-D3(BJ)": 10.74}}]}, "structures": {"about": "Positions in Å of the reacting groups and the atoms that hold them, with the vacuum along +z. The minima and saddles are r²SCAN+rVV10's. The slab is periodic in its plane, so two bonded atoms may be printed a cell apart.", "the path's start": "Hf104 -1.81 -0.39 14.61; Hf112 -1.41 3.31 15.03; F131 -1.10 3.81 16.82; H133 -3.61 0.78 18.56; I134 -2.21 0.02 18.29", "the saddle": "Hf104 -1.84 -0.33 14.71; Hf112 -1.47 3.25 14.99; F131 -0.94 4.24 16.97; H133 -0.38 3.69 17.48; I134 -1.66 1.14 17.42", "the path's end": "Hf104 -1.84 -0.32 14.73; Hf112 -1.45 3.24 15.02; F131 -0.71 4.25 16.83; H133 0.26 4.53 16.74; I134 -1.66 1.15 17.35"}, "notes_on_the_results": {"doubts": ["DFT also converged a saddle 0.21 eV lower, on a proposed path that it didn't follow. That may belong to only a part of the step or lead to a poorer product, or the barrier may be that much lower."]}, "run_times": ["search for a molecule's low forms with the learned potential OrbMol-v2, 2 runs (2 atoms): 9 to 16 s each on 8 vCPUs (AMD EPYC).", "search for the step's paths with the learned potential PET-MAD and D3(BJ) (134 atoms): 3,492 s on 16 vCPUs (AMD EPYC).", "r²SCAN+rVV10 relaxation, with the learned potential PET-MAD choosing the steps, 12 runs (132 to 134 atoms): 49 to 462 s each on 16 vCPUs (AMD EPYC, Intel Xeon).", "r²SCAN+rVV10 single point, with a search for lower electronic states, 15 runs (132 to 134 atoms): 107 to 281 s each on 16 vCPUs (AMD EPYC, Intel Xeon).", "r²SCAN+rVV10 relaxation of a molecule in the DFT code, with the learned potential PET-MAD choosing the steps, 3 runs (2 atoms): 11 to 21 s each on 8 vCPUs (AMD EPYC).", "r²SCAN+rVV10 single point of a molecule in the DFT code, with a search for lower electronic states, 5 runs (2 atoms): 10 to 56 s each on 8 vCPUs (AMD EPYC).", "r²SCAN+rVV10 search for saddles and their ends in the DFT code, with the learned potential PET-MAD choosing the steps (134 atoms): 1,722 s on 16 vCPUs (Intel Xeon).", "rev-vdW-DF2 single point of a molecule in the DFT code, with a search for lower electronic states, 4 runs (2 atoms): 14 to 21 s each on 8 vCPUs (AMD EPYC).", "RPBE single point of a molecule in the DFT code, with a search for lower electronic states, 4 runs (2 atoms): 8 to 11 s each on 8 vCPUs (AMD EPYC).", "HSE06-D3(BJ) single point of a molecule in the DFT code, with a search for lower electronic states, 4 runs (2 atoms): 13 to 23 s each on 8 vCPUs (AMD EPYC, Intel Xeon).", "ωB97M-V single point of a molecule in the DFT code, with a search for lower electronic states, 4 runs (2 atoms): 36 to 90 s each on 8 vCPUs (AMD EPYC).", "rev-vdW-DF2 single point, with a search for lower electronic states, 3 runs (132 atoms): 51 to 108 s each on 16 vCPUs (AMD EPYC).", "RPBE single point, with a search for lower electronic states, 3 runs (132 atoms): 47 to 55 s each on 16 vCPUs (AMD EPYC).", "HSE06-D3(BJ) single point, with a search for lower electronic states, 3 runs (132 atoms): 21 to 24 s each on one H200.", "ωB97M-V single point, with a search for lower electronic states, 3 runs (132 atoms): 48 to 57 s each on one H200.", "rev-vdW-DF2 single points on 4 structures in the DFT code, with a search for lower electronic states (134 atoms): 218 s on 16 vCPUs (AMD EPYC).", "RPBE single points on 4 structures in the DFT code, with a search for lower electronic states (134 atoms): 196 s on 16 vCPUs (AMD EPYC).", "HSE06-D3(BJ) single points on 4 structures in the DFT code, with a search for lower electronic states (134 atoms): 78 s on one H200.", "ωB97M-V single points on 4 structures in the DFT code, with a search for lower electronic states (134 atoms): 193 s on one H200.", "r²SCAN+rVV10 force constants by finite differences in the DFT code, 5 runs (132 to 134 atoms): 116 to 411 s each on 16 vCPUs (AMD EPYC).", "r²SCAN+rVV10 force constants by finite differences in the DFT code, 2 runs (2 atoms): 35 to 41 s each on 8 vCPUs (AMD EPYC).", "search for bound states with the learned potential PET-MAD and D3(BJ) (134 atoms): 294 s on 16 vCPUs (Intel Xeon).", "search for low forms with the learned potential PET-MAD and D3(BJ) (132 atoms): 1,017 s on 16 vCPUs (AMD EPYC).", "r²SCAN+rVV10 relaxation of a molecule in the DFT code, with the learned potential OrbMol-v2 choosing the steps, 2 runs (2 atoms): 12 s each on 16 vCPUs (AMD EPYC)."]}